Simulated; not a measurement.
{"series": "Core levels after a step on hydroxylated monoclinic HfO₂(-111), with 2.3 terminal OH and 2.3 bridging OH per nm²: first HfL₄ binds at O–H and loses L as HL; and in this step the grafted group's L gives a hydrogen to the central atom and leaves", "what_changes": "the ligand L", "about": "These values are gathered from the members' own records, and the series may have further members that aren't given here. A pair of members is compared in the methods that have both. The methods disagree on it if two put it in opposite orders, each by more than any stated margin, and it's otherwise too close to tell if one is within that margin. Signs are counted likewise. A percentage is null where the mean size is within the margin. Agreement between methods doesn't show that they're right.", "quantities": [{"quantity": "Hf 4f7/2 binding energy from the clean face's vacuum level, in eV", "methods_and_checks": ["Plane-wave PAW DFT in VASP 6.6.1, as the difference of total energies with and without a core hole, corrected on a surface for the hole's periodic images. Each functional takes the same structure, which r²SCAN+rVV10 in our DFT code relaxed, mostly from a learned potential's proposal. Each element's binding energies are tied to one measured line, so the functionals' agreement on their size shows little, and it's their changes between members that test them. The runs have a frozen core, and on our test molecules r²SCAN's 2p shifts of Al, Si, P and S were on average 6 to 7% larger than all-electron PySCF's, by up to 0.6 eV, and some metals' were off by as large a share or more. A small shift whose initial- and final-state parts nearly cancel can be off by a larger one. A member with unlike atoms of an element gives the sort that its note names. Unless the quantity names an element, that atom can be of another element from one member to the next, as the one that binds comes first. Outside metals each face has its own zero, its vacuum level, so a change of binding energy between faces includes that of their potentials, and spectra wouldn't show it as it stands. Members can differ in their site and coverage, and their own records have the known errors."], "members": [{"member": "NEtMe", "note": "4f7/2 of Hf in C6H17HfN2, bonded to H and 2 N, and to 2 O of the surface; its sort is unchecked against measurements", "r²SCAN": 20.55, "HSE06": 20.54, "PBEsol": 20.25}, {"member": "NMe₂", "note": "4f7/2 of Hf in C4H13HfN2, bonded to H and 2 N, and to 2 O of the surface; its sort is unchecked against measurements", "r²SCAN": 20.57, "HSE06": 20.55, "PBEsol": 20.26}], "agreement": {"margin": 0.1, "all methods": {"on_each_member's_sign": {"agree": 2, "disagree": 0}, "on_each_pair's_order": {"agree": 0, "disagree": 0, "too_close_to_tell": 1}}, "HSE06 against r²SCAN": {"on_each_member's_sign": {"agree": 2, "disagree": 0}, "on_each_pair's_order": {"agree": 0, "disagree": 0, "too_close_to_tell": 1}, "mean_difference": -0.015, "mean_absolute_difference_as_percent_of_the_mean_size": 0.1, "mean_absolute_difference_in_changes_between_members_as_percent_of_their_mean_size": null}, "PBEsol against r²SCAN": {"on_each_member's_sign": {"agree": 2, "disagree": 0}, "on_each_pair's_order": {"agree": 0, "disagree": 0, "too_close_to_tell": 1}, "mean_difference": -0.305, "mean_absolute_difference_as_percent_of_the_mean_size": 1.5, "mean_absolute_difference_in_changes_between_members_as_percent_of_their_mean_size": null}}}, {"quantity": "N 1s binding energy from the clean face's vacuum level, in eV", "methods_and_checks": ["Plane-wave PAW DFT in VASP 6.6.1, as the difference of total energies with and without a core hole, corrected on a surface for the hole's periodic images. Each functional takes the same structure, which r²SCAN+rVV10 in our DFT code relaxed, mostly from a learned potential's proposal. Each element's binding energies are tied to one measured line, so the functionals' agreement on their size shows little, and it's their changes between members that test them. The runs have a frozen core, and on our test molecules r²SCAN's 2p shifts of Al, Si, P and S were on average 6 to 7% larger than all-electron PySCF's, by up to 0.6 eV, and some metals' were off by as large a share or more. A small shift whose initial- and final-state parts nearly cancel can be off by a larger one. A member with unlike atoms of an element gives the sort that its note names. Unless the quantity names an element, that atom can be of another element from one member to the next, as the one that binds comes first. Outside metals each face has its own zero, its vacuum level, so a change of binding energy between faces includes that of their potentials, and spectra wouldn't show it as it stands. Members can differ in their site and coverage, and their own records have the known errors."], "members": [{"member": "NEtMe", "note": "1s of N in C6H17HfN2, bonded to 2 C and Hf, and to Hf of the surface; its sort is unchecked against measurements", "r²SCAN": 402.97, "HSE06": 403.08, "PBEsol": 403.12}, {"member": "NMe₂", "note": "1s of N in C4H13HfN2, bonded to 2 C and Hf, and to Hf of the surface; its sort is unchecked against measurements", "r²SCAN": 403.11, "HSE06": 403.21, "PBEsol": 403.25}], "agreement": {"margin": 0.1, "all methods": {"on_each_member's_sign": {"agree": 2, "disagree": 0}, "on_each_pair's_order": {"agree": 1, "disagree": 0}}, "HSE06 against r²SCAN": {"on_each_member's_sign": {"agree": 2, "disagree": 0}, "on_each_pair's_order": {"agree": 1, "disagree": 0}, "mean_difference": 0.105, "mean_absolute_difference_as_percent_of_the_mean_size": 0.0, "mean_absolute_difference_in_changes_between_members_as_percent_of_their_mean_size": 7.1}, "PBEsol against r²SCAN": {"on_each_member's_sign": {"agree": 2, "disagree": 0}, "on_each_pair's_order": {"agree": 1, "disagree": 0}, "mean_difference": 0.145, "mean_absolute_difference_as_percent_of_the_mean_size": 0.0, "mean_absolute_difference_in_changes_between_members_as_percent_of_their_mean_size": 7.1}}}, {"quantity": "C 1s binding energy from the clean face's vacuum level, in eV", "methods_and_checks": ["Plane-wave PAW DFT in VASP 6.6.1, as the difference of total energies with and without a core hole, corrected on a surface for the hole's periodic images. Each functional takes the same structure, which r²SCAN+rVV10 in our DFT code relaxed, mostly from a learned potential's proposal. Each element's binding energies are tied to one measured line, so the functionals' agreement on their size shows little, and it's their changes between members that test them. The runs have a frozen core, and on our test molecules r²SCAN's 2p shifts of Al, Si, P and S were on average 6 to 7% larger than all-electron PySCF's, by up to 0.6 eV, and some metals' were off by as large a share or more. A small shift whose initial- and final-state parts nearly cancel can be off by a larger one. A member with unlike atoms of an element gives the sort that its note names. Unless the quantity names an element, that atom can be of another element from one member to the next, as the one that binds comes first. Outside metals each face has its own zero, its vacuum level, so a change of binding energy between faces includes that of their potentials, and spectra wouldn't show it as it stands. Members can differ in their site and coverage, and their own records have the known errors."], "members": [{"member": "NEtMe", "note": "1s of C in C6H17HfN2, bonded to 3 H and N; its sort is unchecked against measurements", "r²SCAN": 290.54, "HSE06": 290.58, "PBEsol": 290.5}, {"member": "NMe₂", "note": "1s of C in C4H13HfN2, bonded to 3 H and N; its sort is unchecked against measurements", "r²SCAN": 290.65, "HSE06": 290.68, "PBEsol": 290.62}], "agreement": {"margin": 0.1, "all methods": {"on_each_member's_sign": {"agree": 2, "disagree": 0}, "on_each_pair's_order": {"agree": 0, "disagree": 0, "too_close_to_tell": 1}}, "HSE06 against r²SCAN": {"on_each_member's_sign": {"agree": 2, "disagree": 0}, "on_each_pair's_order": {"agree": 0, "disagree": 0, "too_close_to_tell": 1}, "mean_difference": 0.035, "mean_absolute_difference_as_percent_of_the_mean_size": 0.0, "mean_absolute_difference_in_changes_between_members_as_percent_of_their_mean_size": 9.1}, "PBEsol against r²SCAN": {"on_each_member's_sign": {"agree": 2, "disagree": 0}, "on_each_pair's_order": {"agree": 1, "disagree": 0}, "mean_difference": -0.035, "mean_absolute_difference_as_percent_of_the_mean_size": 0.0, "mean_absolute_difference_in_changes_between_members_as_percent_of_their_mean_size": 9.1}}}, {"quantity": "shift from the substrate's own line, of a surface atom that the species has changed, in eV", "methods_and_checks": ["Plane-wave PAW DFT in VASP 6.6.1, as the difference of total energies with and without a core hole, corrected on a surface for the hole's periodic images. Each functional takes the same structure, which r²SCAN+rVV10 in our DFT code relaxed, mostly from a learned potential's proposal. Each element's binding energies are tied to one measured line, so the functionals' agreement on their size shows little, and it's their changes between members that test them. The runs have a frozen core, and on our test molecules r²SCAN's 2p shifts of Al, Si, P and S were on average 6 to 7% larger than all-electron PySCF's, by up to 0.6 eV, and some metals' were off by as large a share or more. A small shift whose initial- and final-state parts nearly cancel can be off by a larger one. A member with unlike atoms of an element gives the sort that its note names. Unless the quantity names an element, that atom can be of another element from one member to the next, as the one that binds comes first. Outside metals each face has its own zero, its vacuum level, so a change of binding energy between faces includes that of their potentials, and spectra wouldn't show it as it stands. Members can differ in their site and coverage, and their own records have the known errors."], "members": [{"member": "NEtMe", "note": "4f7/2 of surface Hf bonded to 6 O, and to N of the species; its sort is unchecked against measurements", "r²SCAN": 0.03, "HSE06": 0.06, "PBEsol": 0.01}, {"member": "NMe₂", "note": "4f7/2 of surface Hf bonded to 6 O, and to N of the species; its sort is unchecked against measurements", "r²SCAN": -0.01, "HSE06": 0.03, "PBEsol": -0.03}], "agreement": {"margin": 0.1, "all methods": {"on_each_member's_sign": {"agree": 0, "disagree": 0, "too_close_to_tell": 2}, "on_each_pair's_order": {"agree": 0, "disagree": 0, "too_close_to_tell": 1}}, "HSE06 against r²SCAN": {"on_each_member's_sign": {"agree": 0, "disagree": 0, "too_close_to_tell": 2}, "on_each_pair's_order": {"agree": 0, "disagree": 0, "too_close_to_tell": 1}, "mean_difference": 0.035, "mean_absolute_difference_as_percent_of_the_mean_size": null, "mean_absolute_difference_in_changes_between_members_as_percent_of_their_mean_size": null}, "PBEsol against r²SCAN": {"on_each_member's_sign": {"agree": 0, "disagree": 0, "too_close_to_tell": 2}, "on_each_pair's_order": {"agree": 0, "disagree": 0, "too_close_to_tell": 1}, "mean_difference": -0.02, "mean_absolute_difference_as_percent_of_the_mean_size": null, "mean_absolute_difference_in_changes_between_members_as_percent_of_their_mean_size": null}}}]}